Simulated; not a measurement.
{"step": "CHCHCHCHCO* + O* → CCHCHCHCO* + OH*", "face": "Co(0001)", "about": "Part of a network of reactions for the thermal atomic layer deposition of Co on itself. The slab was cut from the crystal at rev-vdW-DF2's lattice (a = 2.478, c = 4.003 Å), and is 6.0 Å thick, with its lowest 50% of atoms held. It's a magnet in rev-vdW-DF2, with up to 1.7 μB on an atom, and the learned potentials that proposed its structures take no spin. In rev-vdW-DF2's tests of this slab with Cl, CO and an adatom, a finer k-mesh than the energies' moved an energy of adsorption by up to 0.02 eV (1.2%), a wider cell (where the site was the same) by 0.01 eV (0.7%), and more held layers by 0.02 eV (0.9%), where the percentages are of those energies' mean size. r²SCAN+rVV10 makes the clean slab a stronger magnet than rev-vdW-DF2 does (1.80 μB an atom against 1.67), and can stand apart on it: counted from CH₄ and H₂, it puts a C atom 0.67 eV higher, against at most 0.13 on the pure metals without spin.", "method": "Plane-wave PAW DFT in our DFT code. rev-vdW-DF2 made the structures and vibrations, from starts that learned potentials proposed, and r²SCAN+rVV10, optB88-vdW and RPBE are single points on those structures. optB88-vdW is close kin to rev-vdW-DF2, so their agreement shows little, and RPBE has no dispersion, so it binds large fragments too weakly. A star marks what is adsorbed. Each fragment is alone in its cell on a clean face, where a film that grows is crowded and rough. Energies are electronic, with no zero-point energy unless they say so. The slab is Co64, with its lowest 32 atoms held, in a cell of 0.85 nm² by 22.5 Å, with a dipole correction. Its k-mesh is 2×2 shifted for structures and 3×3 shifted for energies, which are extrapolated from a Gaussian smearing of 0.2 eV. Each energy had a search for lower electronic states. rev-vdW-DF2's also tested for a magnet, and the other methods have spin only where it found one. Wavenumbers are with the slab held still, so by the reduced mass the stretch of a bond to one of its atoms is too low, by up to about half where that atom is much the lighter. Reactants and products are each at their lowest found, and apart, from runs that aren't among those timed here. Atoms count as bonded within 1.22 times the sum of their covalent radii plus 0.1 Å, and hollows of different stacking aren't told apart.", "search": "The learned potential PET-MAD began 18 scans and 40 guesses with the bonds half made, and refined the lowest, which it also tried at 24 other places. Another learned potential climbed from 32 copies of the lowest tops. DFT tried 4 of the lowest paths, and a lower one may exist. Moves between sites and conformers are taken to be faster than the step. One calculator jumped between all these structures, which is the likely cause of any warning on its trajectory's energy.", "known_errors": ["Against 15 barriers of small molecules on Ru, Rh, Ir and NiAl, derived from measurements (three are those of functionals that match molecular beams, one of them RPBE), the mean absolute error was 0.41 eV (46% of the mean size) in rev-vdW-DF2, 0.50 (55%) in r²SCAN+rVV10, 0.35 (39%) in optB88-vdW and 0.16 (18%) in RPBE. On average rev-vdW-DF2 put the 7 from the gas 0.56 eV (77%) too low, the 5 splittings on the surface 0.29 eV (31%) too low and the 3 recombinations 0.28 eV (22%) too high. In rev-vdW-DF2, 29 differences between them of over 0.2 eV (0.87 on average) were 58% off, and 86% had the right sign. So rev-vdW-DF2 missed our pass mark (0.2 eV and 25%, with differences under 50% off and 85% right in sign). RPBE met it. Trends between faces are barely tested. No measured case had a halogen, a precursor or a large ligand, or was on Mo or a silicide.", "A random 162 steps were searched again on PET-MAD alone, about three times as hard and from another seed. In rev-vdW-DF2 its top was over 0.1 eV lower (about 14% of a typical barrier) in 24, and that much higher in 11. Only 10 of the lower ones were converged saddles that lead to the products, and those were at most 0.5 eV lower.", "As a test of the program alone, VASP made r²SCAN+rVV10 single points on the same structures for 1099 steps of smaller fragments without spin. Its barriers differed from our DFT code's by a mean 0.004 eV (0.6% of their mean size), and by at most 0.03."], "outcome": "The top is a saddle that was converged on DFT's forces, with a negative curvature along its mode. DFT relaxations from its two sides gave the structures before and after it. Those could stop at 0.05 eV/Å, so either may be a shelf and no true minimum.", "top_above_the_reactants_eV": {"rev-vdW-DF2": 1.17, "r²SCAN+rVV10": 1.06, "optB88-vdW": 1.21, "RPBE": 1.15, "range": "0.15 eV, 13% of their mean size (0.15 eV without RPBE)"}, "reaction_energy_eV": {"rev-vdW-DF2": 0.2, "r²SCAN+rVV10": 0.07, "optB88-vdW": 0.18, "RPBE": 0.16, "range": "0.13 eV, 85% of their mean size (0.13 eV without RPBE)", "signs": "agree"}, "rates": {"about": "By transition-state theory, at kT/h over the highest in free energy of the top and the two sides, with no tunnelling, diffusion or count of equivalent paths. Where two fragments meet, a constant is per site, and is to be multiplied by both coverages. The adsorbate's atoms vibrate harmonically on a rigid slab, with imaginary modes and those under 50 cm⁻¹ raised to that, which understates the entropy of what is loosely bound.", "°C": [200, 300, 400], "forward": {"rev-vdW-DF2_zero_point_change_to_the_top_eV": -0.12, "rev-vdW-DF2_prefactor_over_the_top_at_300_°C_per_s": "1.1e+13", "log10_rate_constant_per_s": {"rev-vdW-DF2": [1.8, 3.8, 5.3], "r²SCAN+rVV10": [3.0, 4.8, 6.1], "optB88-vdW": [1.4, 3.5, 5.0], "RPBE": [2.0, 4.0, 5.4], "range": [1.6, 1.3, 1.1], "range_without_RPBE": [1.6, 1.3, 1.1]}}, "backward": {"rev-vdW-DF2_zero_point_change_to_the_top_eV": -0.14, "rev-vdW-DF2_prefactor_over_the_top_at_300_°C_per_s": "5.0e+12", "log10_rate_constant_per_s": {"rev-vdW-DF2": [3.7, 5.3, 6.4], "r²SCAN+rVV10": [3.6, 5.2, 6.3], "optB88-vdW": [3.2, 4.8, 6.0], "RPBE": [3.5, 5.2, 6.3], "range": [0.5, 0.5, 0.4], "range_without_RPBE": [0.5, 0.5, 0.4]}}}, "in_rev-vdW-DF2": {"apart": {"CHCHCHCHCO*": "C to 3 Co; C to 1 Co (×3); C to 2 Co; O to 2 Co", "O*": "O to 3 Co", "CCHCHCHCO*": "C to 3 Co; C to 1 Co (×3); C to 2 Co; O to 2 Co", "OH*": "O to 3 Co"}, "along_the_path": {"before": {"eV_against_the_top_on_the_structures_mesh": -0.8, "parting_C1–H2_Å": 1.11, "forming_H2–O11_Å": 2.25, "bonded": "C to 3 Co; C to 1 Co (×3); C to 2 Co; O to 2 Co; O to 3 Co"}, "top": {"eV_against_the_top_on_the_structures_mesh": 0.0, "parting_C1–H2_Å": 1.43, "forming_H2–O11_Å": 1.28, "bonded": "C to 3 Co; H to 1 Co; C to 1 Co (×3); C to 2 Co; O to 2 Co; O to 3 Co"}, "after": {"eV_against_the_top_on_the_structures_mesh": -0.76, "parting_C1–H2_Å": 3.87, "forming_H2–O11_Å": 0.97, "bonded": "C to 3 Co; C to 1 Co (×3); C to 2 Co; O to 2 Co; O to 3 Co"}}, "at_the_top": {"bonds_to_the_slab_Å": {"C1–Co(s)": [1.9, 1.95, 1.97], "H2–Co(s)": [1.81], "C3–Co(s)": [2.08], "C5–Co(s)": [2.23], "C7–Co(s)": [2.14], "C9–Co(s)": [1.87, 2.02], "O10–Co(s)": [2.11, 2.14], "O11–Co(s)": [1.9, 1.9, 2.15]}, "own_bonds_Å": {"C1–C3": 1.42, "C3–C5": 1.46, "C5–C7": 1.42, "C7–C9": 1.45, "C9–O10": 1.32}, "bader_charge_e": -1.91, "bader_charges_e": {"C1": -0.57, "C3": -0.09, "C5": -0.09, "C7": -0.11, "C9": 0.4, "O10": -1.04, "O11": -0.99}, "work_function_eV": {"clean": 5.21, "with_it": 4.65}, "d_band_centre_of_the_bonded_atoms_when_clean_eV": -1.39, "moment_of_the_cell_μB": {"clean": 106.89, "with_it": 104.46}, "largest_move_of_a_slab_atom_Å": 0.21, "wavenumbers_cm-1": "1556i 112 174 179 227 281 299 311 362 399 433 470 476 510 546 579 756 768 782 889 909 947 1042 1125 1161 1217 1306 1349 1398 1409 3028 3050 3074", "structure_Å": "C1 0.00 0.00 1.32; H2 0.63 1.23 1.67; C3 -0.89 -0.83 2.05; H4 -1.70 -0.42 2.65; C5 -0.53 -2.23 2.26; H6 -1.23 -2.86 2.81; C7 0.81 -2.67 2.15; H8 1.15 -3.55 2.70; C9 1.79 -1.82 1.50; O10 3.08 -1.88 1.76; O11 1.42 2.20 1.36; Co(s) -1.28 -0.73 0.01; Co(s) -0.07 1.44 0.01; Co(s) 1.26 -0.71 0.09; Co(s) -0.02 -2.93 0.20; Co(s) 2.54 -2.90 -0.04; Co(s) 3.74 -0.73 0.11; Co(s) 2.57 1.42 0.06; Co(s) 1.24 3.59 0.08"}}, "doubts": ["Some of these results are doubtful; see the notes after them."], "notes_on_the_results": {"doubts": ["CCHCHCHCO* changes the cell's moment by -3.4 μB in rev-vdW-DF2, but by -1.3 in r²SCAN+rVV10, so their magnetic states may differ."]}, "run_times": ["a search for a fragment's poses with the learned potential PET-MAD (74 atoms): 752 s on 16 vCPUs (AMD EPYC).", "a search for a step's saddles with the learned potential PET-MAD (75 atoms): 1,055 s on 16 vCPUs (Intel Xeon).", "rev-vdW-DF2 search for a saddle and its ends in our DFT code, with the learned potential PET-MAD choosing the steps, 2 runs (75 atoms): 874 to 1,632 s each on 16 vCPUs (AMD EPYC).", "rev-vdW-DF2 relaxation of a slab in our DFT code (64 atoms): 82 s on 16 vCPUs (Intel Xeon).", "rev-vdW-DF2 single point on a slab in our DFT code, with a search for lower electronic states, 3 runs (64 to 75 atoms): 138 to 294 s each on 16 vCPUs (Intel Xeon).", "r²SCAN+rVV10 single point on a slab in our DFT code, with a search for lower electronic states, 2 runs (64 to 75 atoms): 241 to 866 s each on 16 vCPUs (AMD EPYC, Intel Xeon).", "optB88-vdW single point on a slab in our DFT code, with a search for lower electronic states, 2 runs (64 to 75 atoms): 190 to 277 s each on 16 vCPUs (AMD EPYC, Intel Xeon).", "RPBE single point on a slab in our DFT code, with a search for lower electronic states, 2 runs (64 to 75 atoms): 124 to 284 s each on 16 vCPUs (AMD EPYC, Intel Xeon).", "searches for saddles and their ends with a learned potential, and not DFT (75 atoms): 5 s on one shared H100.", "rev-vdW-DF2 force constants of an adsorbate by finite differences in our DFT code, 2 runs (75 atoms): 668 to 1,877 s each on 16 vCPUs (AMD EPYC, Intel Xeon)."]}